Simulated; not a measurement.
{"formula": "MgNi3Si2", "space_group": "P6/mmm", "property": "plasma frequency and Fermi velocity", "method": {"name": "r²SCAN", "program": "The DFT code and BoltzTraP2 26.3.1", "known_error": "In our tests on 28 metals, its plasma frequencies missed the measured ones by 13% in the median and were mostly too high, most of all in the magnets Fe and FeSn, at 1.7 and 2.6 times the measured."}, "notes": ["BoltzTraP2 interpolated the bands from 560 irreducible k-points. The sums over the Fermi surface are at 300 K, without spin–orbit coupling. The plasma frequency is Drude's, unscreened. All electrons are taken to have one mean free path λ, which isn't calculated. Correlations that make electrons heavier are left out.", "These are the figures of the magnetic order that is given, and can change much with that order."], "caution": "The crystal's structure or ground state is in some doubt; see the notes after the results.", "values": {"plasma_frequency_eV": 5.36, "rms_fermi_velocity_1e5_m_per_s": 5.09, "resistivity_times_mean_free_path_1e-16_ohm_m2": 10.4, "lowest_plasma_frequency_eV": 3.71, "highest_plasma_frequency_eV": 7.66, "resistivity_times_mean_free_path_along_best_axis_1e-16_ohm_m2": 5.73, "resistivity_times_mean_free_path_along_worst_axis_1e-16_ohm_m2": 17.6, "spin_polarisation_of_current_percent": 0}, "structure": {"cell": {"a": 4.96, "c": 3.598}, "sites": [["Mg", "1a", 0, 0, 0], ["Ni", "3g", 0.5, 0, 0.5], ["Si", "2c", "1/3", "2/3", 0]], "relaxed_in": "r²SCAN", "starting_structure": "a calculated one from the Alexandria database"}, "ground_state": {"method": "r²SCAN", "program": "dft", "energy_above_hull_meV_per_atom": 34, "magnetic_order": "ferromagnetic", "kind_of_order_is_decided_in_this_method": false}, "notes_on_the_results": {"notes": ["The plasma frequency is 3.71 eV in the ab plane and 7.66 along c, with a root mean square of 5.36.", "The resistivity times λ is 17.6 × 10⁻¹⁶ Ω m² in the ab plane and 5.73 along c, with a harmonic mean of 10.4.", "The mean plasma frequency is 3.78 eV for the majority spin and 3.80 eV for the minority spin, which add in squares. In these sums the two spins have 0.21 and 0.33 states per eV and atom, with root-mean-square velocities of 5.77 and 4.60 × 10⁵ m/s. With one relaxation time, the current's spin polarisation is 0%.", "The remaining notes are on the crystal's structure and ground state.", "Another structure of this formula, one from Alexandria in space group P6_3/mmc, lies 10 meV per atom below the crystal.", "The magnetic order is undecided, since the lowest states are too close to rank with confidence. DFT often gives a metal weak moments that the real one lacks, so this one's may not be real."]}, "run_times": {"this_property": ["r²SCAN single point with band energies (6 atoms, 1,400 k-points, bands at 98 k-points, spin-polarised): 16 s on 4 vCPUs (AMD EPYC).", "r²SCAN single point with band energies, 4 runs (6 atoms, 1,400 k-points, spin-polarised): from 7 s (bands at 210 k-points) to 13 s (bands at 320 k-points) on 16 vCPUs (AMD EPYC), summing to 44 s.", "BoltzTraP2, band interpolation and Boltzmann transport, 3 runs (6 atoms): from 12 s (9 bands, 210 irreducible k-points) to 15 s (8 bands, 560 irreducible k-points) on 4 vCPUs, summing to 41 s.", "Together these used 16 vCPU-minutes."]}}